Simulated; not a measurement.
{"series": "ZrO2 with 2n Al on cation sites and n anion vacancies, in a cell of 32 formula units, as a (111) film at +2% strain", "what_changes": "the number n", "about": "These values are gathered from the members' own records, and the series may have further members that aren't given here. A pair of members is compared in the methods that have both. The methods disagree on it if two put it in opposite orders, each by more than any stated margin, and it's otherwise too close to tell if one is within that margin. Signs are counted likewise. A percentage is null where the mean size is within the margin. Agreement between methods doesn't show that they're right.", "quantities": [{"quantity": "the monoclinic (P2₁/c) phase's energy over that of the polar phase in the film's named orientation, in meV per formula unit"}, {"quantity": "the tetragonal (P4₂/nmc) phase's energy over that of the polar phase in the film's named orientation, in meV per formula unit"}, {"quantity": "the best-oriented polar phase's energy over that of the polar phase in the film's named orientation, in meV per formula unit"}, {"quantity": "the polar phase's gap, in eV", "methods_and_checks": ["DFT, from structures that the learned potential PET-MAD proposed. Each semilocal functional has its own relaxations, and any other method is a single point on those of r²SCAN+rVV10. A film is a bulk cell, strained from its own composition's stress-free polar phase. The gap counts a defect's level. The nearest checks against measurements follow. The HSE06 gap, against a film of Hf0.5Zr0.5O2: 6% too high on 1 value (mark 10%). This met our marks."], "agreement": {"margin": 0.03, "all methods": {"on_each_pair's_order": {"agree": 3, "disagree": 0}}, "r²SCAN against r²SCAN+rVV10": {"on_each_pair's_order": {"agree": 3, "disagree": 0}, "mean_difference": 0.0333, "mean_absolute_difference_as_percent_of_the_mean_size": 0.8}, "PBEsol against r²SCAN+rVV10": {"on_each_pair's_order": {"agree": 3, "disagree": 0}, "mean_difference": -0.483, "mean_absolute_difference_as_percent_of_the_mean_size": 11.5}, "LDA against r²SCAN+rVV10": {"on_each_pair's_order": {"agree": 3, "disagree": 0}, "mean_difference": -0.493, "mean_absolute_difference_as_percent_of_the_mean_size": 11.7}, "HSE06 against r²SCAN+rVV10": {"on_each_pair's_order": {"agree": 3, "disagree": 0}, "mean_difference": 1.12, "mean_absolute_difference_as_percent_of_the_mean_size": 26.6}}}, {"quantity": "the barrier to uniform reversal across the cation planes, in meV per formula unit"}, {"quantity": "the barrier on the lowest free path found, in meV per formula unit"}, {"quantity": "the polarisation that reverses across the cation planes, in μC/cm²", "methods_and_checks": ["DFT, from structures that the learned potential PET-MAD proposed. Each semilocal functional has its own relaxations, and any other method is a single point on those of r²SCAN+rVV10. A film is a bulk cell, strained from its own composition's stress-free polar phase. The nearest checks against measurements follow, for r²SCAN+rVV10. The polarisation by the tetragonal route, against spontaneous ones inferred from Y-doped HfO2 films: 12% off on 3 values (mark 20%). This met our marks. That polarisation, against √3 times the remanent one of (111) HfO2 films with Ce, Y or Zr: 2.1 times as large on 5 values (mark 20%); the changes are 46% off; 2 of 2 go the right way. This missed our marks. A remanent value counts only the part of a film that is polar and switches."], "agreement": {"margin": 0.3, "all methods": {"on_each_pair's_order": {"agree": 3, "disagree": 0}}, "PBEsol against r²SCAN+rVV10": {"on_each_pair's_order": {"agree": 3, "disagree": 0}, "mean_difference": -0.5, "mean_absolute_difference_as_percent_of_the_mean_size": 0.6}, "LDA against r²SCAN+rVV10": {"on_each_pair's_order": {"agree": 3, "disagree": 0}, "mean_difference": -0.733, "mean_absolute_difference_as_percent_of_the_mean_size": 0.9}, "r²SCAN against r²SCAN+rVV10": {"on_each_pair's_order": {"agree": 1, "disagree": 0}, "mean_difference": 1.7, "mean_absolute_difference_as_percent_of_the_mean_size": 2.3}}}]}